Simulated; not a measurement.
{"formula": "MgZnGa2", "space_group": "Pnma", "property": "optical response and colour of a metal", "method": {"name": "r²SCAN", "program": "dft", "known_error": "In our tests on 21 metals, its reflectance near 633 nm missed the measured one by 4 percentage points in the median, but by 19 to 28 in copper, TiN and AuAl₂, and in an earlier test by 38 in VN."}, "notes": ["The spectrum is that of independent particles, without local fields or spin–orbit coupling. The free electrons' damping isn't calculated, but taken as 0.1 eV. The transitions between bands are smeared by 0.1 eV, and their lifetimes, which would smooth peaks and dips, are left out.", "A reflectance is a flat surface's at normal incidence, and the colour is that of its mirror reflection in daylight. They and ε are means over polarisations. The film is free-standing and has that mean ε, and the sunlight is AM1.5G. The sphere is far smaller than the wavelength, and a value for a range is a mean over photon energy.", "The lowest plasmon is taken as the first energy at which ε₁ rises through zero with an ε₂ under 2, or under 5 if that zero is sharp. The strongest peak of energy loss can lie far higher. Over 8 eV ε₁ often grazes zero, so the plasmon can be many eV wide, and another zero could have counted. Its energy hasn't been tested against measurement."], "values": {"unscreened_plasma_energy_of_free_electrons_eV": 5.65, "least_unscreened_plasma_energy_over_polarisations_eV": 3.99, "polarisation_of_plasmon_and_onset": "along b", "lowest_plasmon_eV": 13.48, "interband_onset_eV": null, "reflectance_percent": {"450 nm": 79, "550 nm": 76, "633 nm": 73, "650 nm": 72}, "permittivity_at_633_nm": {"ε1": -13, "ε2": 51}, "interband_ε2": {"0.5 eV": 65, "0.75 eV": 55, "1 eV": 64, "1.25 eV": 59, "1.5 eV": 61, "2 eV": 50, "3 eV": 16, "5 eV": 2.9}, "plasmonic_quality_−ε1/ε2_at_633_nm": 0.26, "colour_CIELAB": {"L*": 90, "a*": -1, "b*": -2, "C*": 2}, "sunlight_absorbed_by_an_opaque_piece_percent": 26, "daylight_through_a_10_nm_film_percent": 7, "width_of_hyperbolic_range_eV": 0.0, "absorption_of_a_small_sphere_in_water_um2_per_um3": {"400 to 700 nm": 5.5, "700 to 1350 nm": 2.5}, "mean_interband_ε2_from_800_to_2500_nm": 60}, "structure": {"cell": {"a": 6.714, "b": 4.106, "c": 10.016}, "sites": [["Mg", "4c", 0.24, 0.25, 0.1801], ["Zn", "4c", 0.0579, 0.25, 0.9109], ["Ga", "4c", 0.2031, 0.25, 0.4706], ["Ga", "4c", 0.4512, 0.25, 0.8347]], "relaxed_in": "r²SCAN", "starting_structure": "a calculated one from the Alexandria database"}, "ground_state": {"method": "r²SCAN", "program": "dft", "energy_above_hull_meV_per_atom": 35, "magnetic_order": "none"}, "notes_on_the_results": {"notes": ["The free electrons' plasma energy is 5.65 eV (6.2 along a, 6.4 along b and 4.0 along c). The plasmon is given for light polarised along b, where the crystal conducts best. That polarisation's ε₁ first rises through zero at 1.23 eV, but with an ε₂ of 33 that is too damped to count as a plasmon. The lowest zero that is sharp, or has little loss, is the plasmon at 13.48 eV.", "For light polarised along b, the ε₂ of the transitions between bands is already over 1 at 0.3 eV, the lowest energy that is looked at, so no onset is given. A clear window, in which it stays under 1 just above the plasmon, is looked for only where the plasmon lies under 5 eV.", "At 633 nm, by axis, ε is −34 + 44i along a, 9.7 + 50i along b and −16 + 59i along c. Depending on the polarisation, it reflects 79% along a, 65% along b and 73% along c, a contrast of 14 points.", "The absorption of a small sphere of it in water has no strong, clear peak between 0.5 and 5 eV, but rises to 51 μm² per μm³ by 5 eV. The sphere's plasmon needs ε₁ near −3.5 and a small ε₂.", "From 0.42 eV to 2.08 eV, ε₁ is negative for one polarisation and positive for another. But to count as hyperbolic it has to be larger in size than ε₂ in both, and no such range is 0.05 eV wide. Within that stretch it comes nearest at 0.88 eV, where ε is 2.3 + 84i along a, −26 + 39i along b and 30 + 67i along c."]}, "run_times": {"this_property": ["r²SCAN single point with independent-particle optics (16 atoms, 240 k-points, 120-point k-mesh for the optics, 180 bands, k·p interpolation between the k-points): 2.2 min on 16 vCPUs (AMD EPYC)."]}}